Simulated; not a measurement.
{"formula": "TaZn2", "space_group": "P6_3/mmc", "property": "Bader charges", "method": {"name": "r²SCAN, with Bader's analysis of the density", "program": "our DFT code", "known_error": "In our tests on over 100 crystals, our DFT code's and VASP's mean charges of an element differed by 0.01 e in the median, and by about 0.3 e at most, in perchlorates, where our DFT code's match a calculation with all the electrons."}, "notes": ["A Bader charge is not an oxidation state: in a salt it's usually smaller, and in an alloy it also counts how the atoms share the space.", "Our own script averages the atoms' charges, and gives any maximum of the density on a bond between two like atoms of a non-metal or metalloid to those atoms.", "Electrons between the atoms, as in an electride, count as an atom's unless the density has a maximum there.", "The values leave out spin–orbit coupling."], "values": {"mean_charges_e": {"Ta": 0.63, "Zn": -0.31}, "mean_basin_volumes_Å3": {"Ta": 17.1, "Zn": 13.3}}, "structure": {"cell": {"a": 5.01, "c": 8.03}, "sites": [["Ta", "4f", "1/3", "2/3", 0.0679], ["Zn", "2a", 0, 0, 0], ["Zn", "6h", 0.8276, 0.6552, 0.25]], "relaxed_in": "r²SCAN", "starting_structure": "a calculated one from the Materials Project"}, "ground_state": {"method": "r²SCAN", "program": "our DFT code", "energy_above_hull_meV_per_atom": 0, "magnetic_order": "none"}, "run_times": {"this_property": ["Our DFT code, r²SCAN single point with Bader charges (12 atoms, 600 k-points): 22 s on 4 vCPUs (AMD EPYC)."]}}